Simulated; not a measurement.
{"formula": "CaLaBr4", "space_group": "C2/c", "property": "plasma frequency and Fermi velocity", "method": {"name": "r²SCAN+rVV10", "program": "The DFT code and BoltzTraP2 26.3.1", "known_error": "In our tests on 28 metals, its plasma frequencies missed the measured ones by 13% in the median and were mostly too high, most of all in the magnets Fe and FeSn, at 1.7 and 2.6 times the measured."}, "caution": "Some of these results are doubtful; see the notes after them.", "structure": {"cell": {"a": 9.447, "b": 13.463, "c": 7.033, "beta": 126.67}, "sites": [["Ca", "4e", 0, 0.1353, 0.25], ["La", "4e", 0, 0.5048, 0.25], ["Br", "8f", 0.1314, 0.3189, 0.5889], ["Br", "8f", 0.1846, 0.0627, 0.7453]], "relaxed_in": "r²SCAN+rVV10", "starting_structure": "a calculated one from the Alexandria database"}, "values": {"plasma_frequency_eV": null, "rms_fermi_velocity_1e5_m_per_s": null, "resistivity_times_mean_free_path_1e-16_ohm_m2": null}, "ground_state": {"method": "r²SCAN+rVV10", "program": "dft", "energy_above_hull_meV_per_atom": 23, "magnetic_order": "none"}, "notes_on_the_results": {"notes": ["The sums over the Fermi surface are at 300 K, without spin–orbit coupling. The plasma frequency is Drude's, unscreened. All electrons are taken to have one mean free path λ, which isn't calculated. Correlations that make electrons heavier are left out. The figures below failed a check, so they are only a guide, and aren't given as values.", "The plasma frequency is 2.36 eV along c, 0.29 normal to the bc plane and 0.09 along b, with a root mean square of 1.37. The root-mean-square velocity is 5.04 × 10⁵ m/s. On their own k-mesh, these sums have 0.085 states per eV and atom at the Fermi level.", "The resistivity times λ is 51.1 × 10⁻¹⁶ Ω m² along c, 1500 normal to the bc plane and 17000 along b, with a harmonic mean of 148. A product of over 999 isn't given as a value, since it is only rough, and the k-mesh's noise can make it far too low.", "These figures aren't settled: between the two densest k-meshes that were used, the lowest, the middle and the highest plasma frequency differ by 0.04, 0.13 and 0.31 eV, and their root mean square by 12%.", "A plasma frequency under 0.2 eV may be mostly the k-mesh's noise.", "These figures fail our check of the slopes at some points, where the interpolated ones are about 22% too shallow.", "The remaining notes are on the crystal's structure and ground state.", "The ground state's bands, in r²SCAN+rVV10, touch or overlap only slightly, and that functional can close a real gap."]}, "run_times": {"this_property": ["r²SCAN+rVV10 single point with band energies, 15 runs (12 atoms, 60 k-points): from 12 s (bands at 320 k-points) to 2.9 min (bands at 2,667 k-points) on 16 vCPUs, summing to 16 min.", "BoltzTraP2, band interpolation and Boltzmann transport, 4 runs (12 atoms, 5 bands): from 2 s (72 irreducible k-points) to 6 s (1,268 irreducible k-points) on 4 vCPUs (AMD EPYC), summing to 14 s.", "BoltzTraP2, band interpolation and Boltzmann transport, 2 runs (12 atoms, 5 bands): 33 s (3,581 irreducible k-points) and 5.0 min (10,665 irreducible k-points) on 32 vCPUs.", "Together these used 7.3 vCPU-hours."]}}